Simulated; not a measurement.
{"fragment": "Al(CH3CH(CH2)CH3)2F", "formula": "AlC8H18F", "abbreviations": {"CH3CH(CH2)CH3": "isobutyl, C4H9"}, "face": "D0₂₃-ZrAl₃(110)", "about": "Part of a network of reactions for the thermal atomic layer deposition of ZrAl3 on itself. The slab was cut from the crystal at rev-vdW-DF2's lattice (a = 4.007, c = 17.296 Å), and is 8.6 Å thick, with its lowest 57% of atoms held and Al outermost. In rev-vdW-DF2 it had the lowest surface energy of 26 endings of 5 low-index faces that aren't polar, each in its smallest cell, at chemical potentials midway between those of the film's equilibria with its two neighbouring solids. In rev-vdW-DF2's tests of this slab with Cl, CO and an adatom, a finer k-mesh than the energies' moved an energy of adsorption by up to 0.03 eV (1.9%), a wider cell (where the site was the same) by 0.01 eV (0.7%), and more held layers by 0.05 eV (3.6%), where the percentages are of those energies' mean size. The film is taken to be this form of the crystal, though it may grow in another, or be amorphous.", "method": "Plane-wave PAW DFT. rev-vdW-DF2 made the structures and vibrations, from starts that learned potentials proposed, and r²SCAN+rVV10, optB88-vdW and RPBE are single points on those structures. optB88-vdW is close kin to rev-vdW-DF2, so their agreement shows little, and RPBE has no dispersion, so it binds large fragments too weakly. A star marks what is adsorbed. Each fragment is alone in its cell on a clean face, where a film that grows is crowded and rough. Energies are electronic, with no zero-point energy unless they say so. The slab is Al110Zr30, with its lowest 80 atoms held, in a cell of 2.45 nm² by 27.5 Å, with a dipole correction. Its k-mesh is 2×2 shifted for structures and 2×2 shifted for energies, which are extrapolated from a Gaussian smearing of 0.2 eV. Each energy had a search for lower electronic states. rev-vdW-DF2's also tested for a magnet, and the other methods have spin only where it found one. Free molecules and solids were relaxed in rev-vdW-DF2 too, in cells and meshes of their own, and each method has one cutoff for them and the slab. Atoms count as bonded within 1.22 times the sum of their covalent radii plus 0.1 Å, and hollows of different stacking aren't told apart. Wavenumbers are with the slab held still, so by the reduced mass the stretch of a bond to one of its atoms is too low, by up to about half where that atom is much the lighter.", "search": "The learned potential PET-MAD relaxed 112 starts, which were made by docking it at random sites. It then tried 96 changes to the lowest. Another learned potential relaxed 144 more starts. DFT relaxed 4 of the proposed structures.", "known_errors": ["Against 9 binding energies of H, O and small molecules on Ru, Rh and Ir, derived from measurements, the mean absolute error was 0.33 eV (29% of the mean size) in rev-vdW-DF2, 0.49 (43%) in r²SCAN+rVV10, 0.33 (29%) in optB88-vdW and 0.29 (25%) in RPBE. In rev-vdW-DF2, all of them were too strong. RPBE's error is mostly that of NH₃ and two alkanes, which it binds too weakly or not at all. In rev-vdW-DF2, 7 differences between them of over 0.2 eV (0.61 on average) were 25% off, and 100% had the right sign. So rev-vdW-DF2 missed our pass mark (0.2 eV and 25%, with differences under 50% off and 85% right in sign). Trends between faces are barely tested. No measured case had a halogen, a precursor or a large ligand, or was on Mo or a compound.", "In all 26 whole reactions that were checked against tabulated enthalpies (of metal halides, carbonyls and RuO₄), all four methods put the way from the gaseous precursor to the film too far uphill, by a mean 1.6 to 1.9 eV a molecule (47% to 57% of the mean size). Their spread doesn't show this error, and how it's shared among the steps is unknown.", "A random 75 early fragments were searched again, about three times as hard and from another seed. In rev-vdW-DF2 that found a state over 0.1 eV lower (3% of a mean formation energy) in 6 of them, by at most 0.8 eV. The larger ones among them had had about 50 to 65 starts on PET-MAD, where later ones have 112."], "first_starts_that_became_something_else_on_PET-MAD": {"Al(CH3CH(CH2)CH3)F* + CH3CH(CH2)CH3*": 7}, "adsorption_energy_eV": {"reaction": "Al(CH3CH(CH2)CH3)2F(g) → Al(CH3CH(CH2)CH3)2F*", "rev-vdW-DF2": -1.78, "r²SCAN+rVV10": -1.98, "optB88-vdW": -1.82, "RPBE": -0.41, "range": "1.57 eV, 105% of their mean size (0.20 eV without RPBE)", "signs": "agree"}, "formation_energy_eV": {"reaction": "Al(solid) + 8 CH4(g) + HF(g) → Al(CH3CH(CH2)CH3)2F* + 7.5 H2(g)", "rev-vdW-DF2": 2.02, "r²SCAN+rVV10": 2.44, "optB88-vdW": 1.72, "RPBE": 4.62, "range": "2.90 eV, 107% of their mean size (0.72 eV without RPBE)", "signs": "agree"}, "desorption": {"about": "Whole, by detailed balance with an ideal gas, assuming that every collision sticks with no barrier, on 15 sites a nm². It may react sooner. The adsorbate's atoms vibrate harmonically on a rigid slab, with imaginary modes and those under 50 cm⁻¹ raised to that, which understates the entropy of what is loosely bound.", "°C": [200, 300, 400], "rev-vdW-DF2_zero_point_change_on_adsorbing_eV": -0.01, "free_energy_of_adsorption_at_10_Pa_eV": {"rev-vdW-DF2": [-0.3, 0.0, 0.3], "r²SCAN+rVV10": [-0.51, -0.21, 0.09], "optB88-vdW": [-0.35, -0.05, 0.25]}, "log10_rate_constant_per_s": {"rev-vdW-DF2": [0.6, 3.7, 5.9], "r²SCAN+rVV10": [-1.6, 1.9, 4.4], "optB88-vdW": [0.1, 3.4, 5.6], "range": [2.2, 1.8, 1.5]}, "unbound_at_this_structure_or_too_weakly_bound_for_a_rate_in": ["RPBE"]}, "in_rev-vdW-DF2": {"bonded": "Al to 3 Al and 1 Zr; C to 1 Al; F to 1 Al", "bonds_to_the_slab_Å": {"Al1–Al(s)": [2.68, 2.96, 3.12], "Al1–Zr(s)": [2.97], "C2–Al(s)": [2.29], "F28–Al(s)": [1.88]}, "own_bonds_Å": {"Al1–C2": 2.18, "C2–C5": 1.55, "C5–C7": 1.53, "C5–C11": 1.53, "Al1–C15": 1.99, "C15–C18": 1.54, "C18–C20": 1.53, "C18–C24": 1.53, "Al1–F28": 1.89}, "bader_charge_e": -1.0, "bader_charges_e": {"Al1": 1.56, "C2": -0.84, "C5": 0.08, "C7": 0.03, "C11": 0.01, "C15": -0.65, "C18": 0.08, "C20": 0.02, "C24": 0.02, "F28": -0.97}, "work_function_eV": {"clean": 4.21, "with_it": 4.07}, "d_band_centre_of_the_bonded_atoms_when_clean_eV": 1.24, "largest_move_of_a_slab_atom_Å": 0.18, "wavenumbers_cm-1": "38 41 47 54 71 78 87 104 114 150 170 188 202 224 242 245 257 275 294 331 354 365 387 393 413 422 492 558 611 640 793 807 890 901 919 928 939 942 985 997 1048 1051 1142 1146 1158 1163 1181 1189 1295 1299 1303 1324 1342 1343 1356 1361 1368 1383 1422 1426 1434 1435 1444 1446 1447 1451 2821 2833 2858 2894 2898 2902 2911 2918 2919 2931 2960 2972 2981 2984 2986 2992 2997 3002", "poses_and_their_eV_above_it_on_the_structures_mesh": [["Al to 3 Al and 1 Zr; C to 1 Al; F to 1 Al", 0.0], ["Al to 2 Al and 1 Zr; C to 1 Al; F to 1 Al", 0.03]], "structure_Å": "Al1 0.00 0.00 1.44; C2 1.75 0.86 2.41; H3 1.12 1.65 2.86; H4 2.70 1.43 2.23; C5 2.12 -0.20 3.48; H6 1.23 -0.82 3.69; C7 2.50 0.50 4.80; H8 2.73 -0.24 5.58; H9 3.39 1.13 4.65; H10 1.68 1.14 5.16; C11 3.23 -1.13 3.02; H12 4.16 -0.56 2.83; H13 3.47 -1.88 3.79; H14 2.96 -1.67 2.10; C15 -1.43 0.19 2.82; H16 -2.07 -0.70 2.63; H17 -0.99 0.01 3.82; C18 -2.33 1.43 2.87; H19 -2.63 1.70 1.83; C20 -3.62 1.17 3.65; H21 -3.40 0.91 4.70; H22 -4.18 0.33 3.21; H23 -4.28 2.06 3.65; C24 -1.59 2.64 3.45; H25 -0.70 2.91 2.86; H26 -2.24 3.53 3.49; H27 -1.26 2.43 4.48; F28 0.24 -1.86 1.59; Zr(s) -0.19 0.19 -1.51; Al(s) -0.32 2.72 -0.06; Al(s) 2.05 1.14 0.15; Al(s) -0.07 -2.48 -0.17"}, "doubts": ["Some of these results are doubtful; see the notes after them."], "notes_on_the_results": {"doubts": ["In DFT 2 of its 4 starts didn't stay whole, and the lowest of those became Al(CH3CH(CH2)CH3)F* + CH3CH(CH2)CH3*, so this minimum may be a high and short-lived one, whose energy is no guide to how strongly the face binds it."]}, "run_times": ["a search for a fragment's poses with the learned potential PET-MAD (168 atoms): 1,403 s on 16 vCPUs (AMD EPYC).", "relaxations with a learned potential, and not DFT (168 atoms): 56 s on one shared H100.", "rev-vdW-DF2 relaxation of a slab, 5 runs (140 to 168 atoms): 65 to 875 s each on 16 vCPUs (AMD EPYC, Intel Xeon).", "rev-vdW-DF2 single point on a slab, with a search for lower electronic states, 4 runs (140 to 168 atoms): 54 to 1,516 s each on 16 vCPUs (AMD EPYC, Intel Xeon).", "r²SCAN+rVV10 single point on a slab, with a search for lower electronic states, 2 runs (140 to 168 atoms): 318 to 391 s each on 16 vCPUs (Intel Xeon).", "optB88-vdW single point on a slab, with a search for lower electronic states, 2 runs (140 to 168 atoms): 87 to 268 s each on 16 vCPUs (Intel Xeon).", "RPBE single point on a slab, with a search for lower electronic states, 2 runs (140 to 168 atoms): 33 to 49 s each on 16 vCPUs (AMD EPYC).", "rev-vdW-DF2 force constants of an adsorbate by finite differences in the DFT code, 5 runs (168 atoms): 1,031 to 3,037 s each on 16 vCPUs (AMD EPYC, Intel Xeon)."]}